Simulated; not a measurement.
{"formula": "CsAuS", "space_group": "Cmcm", "property": "band gap under pressure", "method": {"name": "r²SCAN+rVV10, from cells of slightly less and more volume with the shape and atoms relaxed, at 0 K", "program": "dft", "known_error": "In our tests of r²SCAN on nine mostly stiff crystals without moments, the gap's dE/d ln V was on average 1.0 eV from the measured one and its dE/dP 7 meV per GPa, though a soft crystal's error per GPa can be many times that."}, "notes": ["The slopes leave out spin–orbit coupling, which can change them.", "The remaining notes are on the crystal's structure and ground state.", "The gap in r²SCAN+rVV10 is typically 20 to 30% too narrow, by our tests.", "With spin–orbit coupling a gap in r²SCAN+rVV10 is usually too narrow, so it needn't be nearer the real one than the gap without."], "caution": "Some of these results are doubtful; see the notes after them.", "structure": {"cell": {"a": 6.92, "b": 8.431, "c": 6.633}, "sites": [["Cs", "4c", 0, 0.377, 0.25], ["Au", "4a", 0, 0, 0], ["S", "4c", 0, 0.8076, 0.25]], "relaxed_in": "r²SCAN+rVV10", "starting_structure": "a calculated one from the Materials Project"}, "values": {"gap_slope_with_pressure_meV_per_GPa": -22.1, "gap_slope_with_log_volume_eV": 0.42, "least_direct_gap_slope_with_log_volume_eV": 0.36, "hydrostatic_bulk_modulus_GPa": 19.1}, "ground_state": {"method": "r²SCAN+rVV10", "program": "dft", "energy_above_hull_meV_per_atom": 0, "band_gap_eV": 2.12, "band_gap_with_spin_orbit_eV": 1.97, "magnetic_order": "none"}, "notes_on_the_results": {"notes": ["With 2% less and more volume (steps of 0.02 in ln V), and the shape and atoms relaxed, the pressure changes by +0.41 and −0.36 GPa, which is a bulk modulus of 19.1 GPa. Each 1% of volume changes a by 0.37%, b by 0.20% and c by 0.44%.", "The r²SCAN+rVV10 gap changes by −9 meV when squeezed and by +8 meV when stretched, so dE/d ln V is 0.42 eV and dE/dP is −22.1 meV per GPa.", "The least direct gap changes by −8 meV when squeezed and by +6 meV when stretched, so its dE/d ln V is 0.36 eV and its dE/dP is −18.6 meV per GPa.", "A slope of under 1 eV in the volume is within the method's error, so even its sign is unsure.", "The remaining notes are on the crystal's structure and ground state.", "Learned potentials relaxed some other structures of this formula and put them higher, and DFT didn't calculate them, so one may still be lower."]}, "run_times": {"this_property": ["r²SCAN+rVV10 relaxation in a fixed cell, 6 runs (6 atoms, 192 k-points): from 6 s (1 step) to 16 s (3 steps) on 16 vCPUs (AMD EPYC), summing to 60 s.", "r²SCAN+rVV10 single point with band energies, 3 runs (6 atoms, 60 k-points, bands at 43 k-points): 10 to 13 s each on 4 vCPUs (AMD EPYC), summing to 35 s.", "Together these used 18 vCPU-minutes."]}}